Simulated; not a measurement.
{"formula": "InPu2F8", "space_group": "Cm", "property": "plasma frequency and Fermi velocity", "method": {"name": "r²SCAN+U (U = 1 eV on Pu)", "program": "The DFT code and BoltzTraP2 26.3.1", "known_error": "In our tests on 28 metals, its plasma frequencies missed the measured ones by 13% in the median and were mostly too high, most of all in the magnets Fe and FeSn, at 1.7 and 2.6 times the measured."}, "notes": ["BoltzTraP2 interpolated the bands from 886 irreducible k-points. The sums over the Fermi surface are at 300 K, without spin–orbit coupling. The plasma frequency is Drude's, unscreened. All electrons are taken to have one mean free path λ, which isn't calculated. Correlations that make electrons heavier are left out.", "In reality an actinide's 5f bands are much changed by spin–orbit coupling and by correlation, which are left out, so these figures are only a rough guide wherever those bands reach the Fermi level.", "These figures depend on the U, and this method can leave a real Mott insulator metallic.", "These are the figures of the magnetic order that is given, and can change much with that order.", "The remaining notes are on the crystal's structure and ground state.", "r²SCAN+U can choose the wrong magnetic order, or give one to a crystal that really has none."], "caution": "Some of these results are doubtful; see the notes after them.", "values": {"plasma_frequency_eV": 0.17, "rms_fermi_velocity_1e5_m_per_s": 0.16, "resistivity_times_mean_free_path_1e-16_ohm_m2": 266, "lowest_plasma_frequency_eV": 0.13, "highest_plasma_frequency_eV": 0.22, "resistivity_times_mean_free_path_along_best_axis_1e-16_ohm_m2": 187, "resistivity_times_mean_free_path_along_worst_axis_1e-16_ohm_m2": 394, "spin_polarisation_of_current_percent": 100}, "structure": {"cell": {"a": 7.145, "b": 11.061, "c": 4.44, "beta": 98.67}, "sites": [["In", "2a", 0, 0, 0], ["Pu", "4b", 0.0122, 0.3246, 0.4373], ["F", "2a", 0.403, 0, 0.1877], ["F", "2a", 0.6151, 0, 0.7027], ["F", "4b", 0.0105, 0.2667, 0.9406], ["F", "4b", 0.2012, 0.1512, 0.5076], ["F", "4b", 0.3196, 0.3536, 0.3557]], "relaxed_in": "r²SCAN+U (U = 1 eV on Pu)", "starting_structure": "a calculated one from the Alexandria database"}, "ground_state": {"method": "r²SCAN+U", "program": "dft", "energy_above_hull_meV_per_atom": 131, "magnetic_order": "ferromagnetic", "kind_of_order_is_decided_in_this_method": false}, "notes_on_the_results": {"notes": ["The plasma frequency is 0.22 eV along b, 0.17 at 7° from c and 0.13 at 7° from the normal to the bc plane, with a root mean square of 0.17.", "The resistivity times λ is 187 × 10⁻¹⁶ Ω m² along b, 296 at 10° from c and 394 at 10° from the normal to the bc plane, with a harmonic mean of 266.", "The mean plasma frequency is 0.17 eV for the majority spin and 0.00 eV for the minority spin, which add in squares. In these sums the two spins have 0.75 and 0.00 states per eV and atom. With one relaxation time, the current's spin polarisation is 100%, in favour of the majority spin.", "A plasma frequency under 0.2 eV may be mostly the k-mesh's noise.", "The remaining notes are on the crystal's structure and ground state.", "The ground state's moments on plutonium are the spins alone, without the orbital moments that spin–orbit coupling brings. The real moments on plutonium, and their order, may be quite different, or they may vanish.", "The magnetic order is undecided, since the lowest states are too close to rank with confidence.", "The ground state's Fermi level lies less than 0.1 eV above a gap of about 0.9 eV, with 1 electron between them for every 11 atoms, and less than 0.1 eV below a gap of about 0.7 eV, with 1 hole between them for every 11 atoms.", "The crystal comes out as a metal with its U, which suits insulators: a U favours moments, and an order of charges or orbitals that would open a gap can be missed."]}, "run_times": {"this_property": ["r²SCAN+U single point with band energies, 5 runs (11 atoms, 576 k-points, spin-polarised): from 2.1 min (bands at 144 k-points) to 4.8 min (bands at 886 k-points) on 16 vCPUs (Intel Xeon), summing to 17 min.", "BoltzTraP2, band interpolation and Boltzmann transport, 3 runs (11 atoms, 2 bands): from 2 s (144 irreducible k-points) to 4 s (886 irreducible k-points) on 4 vCPUs (AMD EPYC), summing to 8 s.", "Together these used 4.6 vCPU-hours."]}}